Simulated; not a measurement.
{"material": "amorphous Si₅₀La₂₁Ti₁₉Al₁₀ oxide", "nominal_atomic_percent": {"Al": 3.51, "La": 7.38, "O": 64.85, "Si": 17.57, "Ti": 6.68}, "how_its_cells_were_made": "The learned potential PET-MAD-S 1.6 cooled 6 melts of about 100 atoms (starting temperature 3800 to 4300 K) at 84 to 95 K/ps, with its pressure corrected to DFT's, to 45% of their starting temperature, and then to 300 K in a few ps. VASP, in r²SCAN+rVV10 without spin, then relaxed each glass's atoms and volume at 0 K. Springs kept the hot anions from pairing. So fast a quench leaves more disorder than a real glass has, and the composition may really crystallise or unmix.", "cell": "Number 3 of 6. One cell's values scatter about the glass's.", "atoms_in_the_cell": {"Al": 3, "La": 7, "O": 65, "Si": 18, "Ti": 7}, "structure": {"method": "A learned potential's quench, last relaxed in r²SCAN+rVV10 by our DFT code.", "cubic_cell_side_angstrom": 10.984, "positions_angstrom": {"Al": [[5.53, 1.63, 5.08], [3.47, 3.83, 8.95], [7.32, 4.25, 4.17]], "La": [[10.41, 9.57, 5.31], [8.85, 10.33, 9.09], [2.17, 6.89, 7.76], [5.89, 1.49, 10.03], [9.41, 5.65, 10.44], [6.09, 9.19, 4.45], [7.37, 8.38, 0.91]], "O": [[3.91, 8.27, 5.09], [3.21, 10.07, 2.22], [10.74, 1.85, 4.91], [1.91, 0.32, 5.5], [4.73, 1.16, 1.31], [1.71, 6.59, 5.27], [0.91, 9.14, 1.15], [4.37, 2.55, 6.04], [3.24, 6.67, 3.09], [7.95, 1.72, 8.66], [4.91, 5.78, 1.33], [6.13, 0.23, 6.03], [7.63, 10.26, 2.67], [8.95, 3.02, 6.44], [7.25, 5.92, 0.2], [3.54, 2.44, 10.24], [1.59, 8.63, 3.71], [7.38, 0.0, 0.18], [5.4, 8.15, 2.39], [8.46, 7.25, 2.55], [0.51, 6.61, 0.51], [7.85, 4.37, 8.45], [1.58, 8.31, 9.76], [7.91, 5.77, 4.82], [2.63, 1.54, 2.71], [3.18, 7.61, 0.75], [9.63, 10.24, 7.09], [9.13, 3.58, 3.79], [9.71, 0.06, 1.1], [5.92, 8.81, 6.96], [1.5, 9.09, 6.74], [5.3, 3.67, 8.86], [8.33, 8.42, 4.91], [10.86, 4.55, 5.51], [3.43, 4.71, 7.36], [10.75, 2.24, 2.19], [4.02, 5.03, 4.86], [9.25, 4.15, 1.09], [6.94, 4.7, 2.58], [5.34, 8.55, 10.56], [0.7, 10.94, 2.84], [7.63, 8.36, 9.33], [1.82, 3.01, 8.6], [9.92, 8.35, 10.5], [0.38, 5.44, 8.42], [2.91, 5.3, 9.88], [10.12, 3.15, 8.8], [3.89, 8.18, 8.62], [1.02, 0.94, 0.19], [1.08, 5.16, 3.22], [8.13, 1.91, 1.99], [1.62, 0.35, 8.22], [10.3, 6.91, 4.45], [3.36, 10.7, 10.19], [5.78, 3.57, 0.54], [5.99, 6.26, 8.6], [0.61, 4.14, 10.61], [4.42, 3.37, 2.99], [2.67, 4.18, 1.5], [6.72, 2.74, 4.62], [6.02, 10.61, 8.69], [5.95, 4.63, 6.55], [3.84, 10.58, 7.12], [2.13, 3.21, 4.62], [4.83, 0.45, 3.87]], "Si": [[8.13, 0.34, 1.59], [6.27, 4.76, 8.13], [9.29, 3.04, 2.2], [1.67, 9.63, 2.45], [0.09, 0.81, 1.5], [4.26, 7.15, 1.86], [5.44, 10.36, 7.22], [6.34, 5.01, 1.17], [8.69, 2.99, 8.04], [8.66, 7.02, 4.13], [4.41, 4.15, 6.17], [0.47, 8.14, 10.93], [0.56, 3.93, 8.97], [2.71, 7.59, 4.37], [3.91, 0.54, 2.56], [2.23, 10.52, 6.93], [0.44, 5.75, 4.55], [9.96, 3.23, 5.21]], "Ti": [[3.53, 8.82, 10.25], [4.18, 3.0, 1.3], [1.84, 5.3, 0.31], [2.93, 4.46, 3.51], [5.96, 8.07, 8.76], [1.51, 1.61, 4.28], [2.24, 1.07, 9.79]]}}, "density": {"method": "The volume that VASP's r²SCAN+rVV10 gave after the learned potential's quench.", "known_error": "It was 4% from the measured density (root mean square) in 45 oxide glasses and dense films.", "g_per_cm3": 3.68}, "thermal_conductivity": {"method": "Calculated by the harmonic theory of Allen and Feldman, in r²SCAN+rVV10 without spin, by our plane-wave PAW DFT code. That relaxed the cell's atoms again at its volume, to 0.003 eV/Å, and found its force constants by perturbation theory, at 500 eV and Γ. They were interpolated to 4×4×4 wavevectors, with the long-ranged forces of the Born charges. A mode's diffusivity sums its couplings to the others by the heat flux, and we gave that sum's delta function a Gaussian's standard deviation of 1.3 meV, which is four spacings of the lower half of the modes. The modes have Bose–Einstein statistics, and the structure is frozen at every temperature. Anharmonicity, the long free paths of sound waves, any electrons' heat and a film's interfaces are left out.", "known_error": "It usually reads low, and it failed its check on films. For about 55 bulk oxide glasses at room temperature, it gave a median 0.8 of the measured value, and 0.65 to 1.1 for eight in ten. About a quarter of those were measured as diffusivities, which we multiplied by our own heat capacities. For 19 oxide and nitride films the median was 0.8 too, but that range was 0.5 to 1.6, and it predicted the changes between one laboratory's films no better than assuming none. In–Zn and In–Ga–Zn oxides read 0.45 to 0.75, and no oxide of Hf or Zr could be checked. Other temperatures are nearly unchecked, and the cold values can be much lower still, as Si₃N₄'s was at 100 K.", "at_300_k_w_per_m_k": 0.794, "along_x_y_and_z_at_300_k_w_per_m_k": [0.841, 0.788, 0.751], "by_temperature_w_per_m_k": {"100 K": 0.403, "150 K": 0.554, "200 K": 0.659, "250 K": 0.736, "300 K": 0.794, "400 K": 0.871, "500 K": 0.919, "600 K": 0.949}}, "dielectric_response": {"method": "Perturbation theory in r²SCAN+rVV10 by our DFT code, on a shifted 2×2×2 mesh, with the ions' part from the harmonic modes at Γ. One soft mode can dominate that part in a cell.", "known_error": "These weren't themselves checked against measurements. In 356 oxide cells both constants were a median 2% above those of a method in VASP, whose static constant erred by about 25% against measured oxides. That one was 1.6 to 1.8 times too high for five of nine films with much La or Zr, and only 0.4 to 0.6 of the four highest measured constants, those of Nb₂O₅, SrTa₂O₆, LaLuO₃ and a bismuth borate.", "electronic_dielectric_constant": 3.21, "static_dielectric_constant": 11.7, "mean_born_charges_e": {"Al": 2.84, "La": 4.13, "O": -1.98, "Si": 3.42, "Ti": 4.26}}, "run_times": ["r²SCAN+rVV10 relaxation, perturbation theory with a field and Allen–Feldman sums in our DFT code (100 atoms): 463 s on 16 vCPUs (AMD EPYC)."]}